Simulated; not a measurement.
{"formula": "LiVI4", "space_group": "P-1", "property": "band gap", "method": {"name": "HSE06, without phonons or spin–orbit coupling, but for the values that name the coupling", "program": "dft", "known_error": "In our tests on 44 magnetic insulators of 3d metals, HSE06 missed the measured gap, mostly an edge of absorption, by 0.7 eV on average, and was usually too wide."}, "notes": ["The least direct gap is taken within one spin.", "HSE06 can hold up moments and open a false gap in a compound that is really a metal, as many with one d electron or a mixed valence are.", "That is with the moments along c, and is only an estimate, since a magnet's band edges may be other states in the two methods.", "Coordinates of k are in the reciprocal axes of the conventional cell.", "The remaining notes are on the crystal's structure and ground state.", "r²SCAN+U+rVV10 can choose the wrong magnetic order, or give one to a crystal that really has none.", "With a U, an order of the d orbitals can distort a crystal far more than it really does."], "caution": "The crystal's structure or ground state is in some doubt; see the notes after the results.", "values": {"band_gap_eV": 1.38, "gap_type": "indirect", "valence_top_at": "zone-boundary point k = (0, 0, 0.5)", "conduction_bottom_at": "zone-boundary point k = (0.5, 0.5, 0.5)", "least_direct_gap_eV": 1.65, "least_direct_gap_at": "zone-boundary point k = (0, 0, 0.5)", "band_gap_with_spin_orbit_eV": 1.1, "sizes_of_the_largest_moments_within_atomic_spheres_μB": {"V": 2.0}}, "structure": {"cell": {"a": 4.059, "b": 6.681, "c": 7.088, "alpha": 89.21, "beta": 89.88, "gamma": 89.1}, "sites": [["Li", "1a", 0, 0, 0], ["V", "1f", 0.5, 0, 0.5], ["I", "2i", 0.0008, 0.2388, 0.6546], ["I", "2i", 0.4902, 0.2429, 0.183]], "relaxed_in": "r²SCAN+U+rVV10 (U = 1 eV on V)", "starting_structure": "a calculated one from the Alexandria database"}, "ground_state": {"method": "r²SCAN+U+rVV10", "program": "dft", "energy_above_hull_meV_per_atom": 9, "band_gap_eV": 0.65, "band_gap_with_spin_orbit_eV": 0.37, "magnetic_order": "ferromagnetic", "kind_of_order_is_decided_in_this_method": false}, "notes_on_the_results": {"notes": ["Both edges belong to the majority spin.", "The gap with spin–orbit coupling is HSE06's, less the 0.28 eV that the coupling takes from the gap in r²SCAN+U+rVV10 on this structure.", "The remaining notes are on the crystal's structure and ground state.", "The crystal's relaxation began in space group P2/m with 6 atoms in the primitive cell, and didn't keep that symmetry.", "The magnetic order is undecided, since the lowest states are too close to rank with confidence.", "The gap depends on the order: in r²SCAN+U+rVV10 and on the same k-points, another state, with opposed spins and no net moment, has a gap that is 0.07 eV wider."]}, "run_times": {"this_property": ["HSE06 single point with band energies (6 atoms, 40 k-points, bands at 6 k-points, spin-polarised): 64 s on 16 vCPUs (Intel Xeon)."]}}